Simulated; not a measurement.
{"property": "formation energy and charge levels of a defect in a 2D semiconductor or insulator", "host": "monolayer MoSe₂ (2H)", "formula": "MoSe2", "defect": "Nb on a site of Mo beside C on a site of Se", "symbol": "Nb_Mo–C_Se", "series": ["Atoms on a site of Mo, beside C on a site of Se, in monolayer MoSe₂, with what is put in changing", "Monolayers with Nb on the site of a cation beside C on the site of an anion, with the host changing"], "method": "Plane-wave PAW DFT in our DFT code, on a free-standing monolayer that repeats only in its plane, with no symmetry and no vibrations. r²SCAN+rVV10 made 71 rough relaxations in a cell of 48 sites at one k-point, from different sites, remade bonds, random moves and net spins, and from the lowest neutral shapes among 120 relaxations in a learned potential. The search had no starts from the learned potential PET-MAD. In 3,051 other cases its starts gave a neutral form over 0.1 eV (4% of a typical gap) below the other first starts' in 1.0%, and such a form of another defect in 2.4%. That test covered only neutral states. r²SCAN+rVV10 relaxed the lowest few at each charge in the main cell of 108 sites at Γ, and HSE06, which has no dispersion here, relaxed the lowest few of those, and each charge's shape at the next. r²SCAN+rVV10 also tried HSE06's lowest. rev-vdW-DF2 relaxed only r²SCAN+rVV10's lowest, or failing that HSE06's. Each of these three functionals has its own lattice, which is held. Forces were brought under 0.025 eV/Å. The charges from −2 to +2 were tried. The screened hybrid is a single point on HSE06's structure. It is r²SCAN with a share of exact exchange that follows the sheet's calculated screening, from 6% at short range to 100% at long range. Spin–orbit coupling is only in the values that name it, which are single points with any moment along the normal. Each listed charge's lowest state in the main cell was tested by our DFT code's search for lower electronic states. A charged cell is corrected to a lone defect by our own form of the dielectric-slab correction (after Komsa and others, Phys. Rev. X 4, 031044), with r²SCAN+rVV10's static polarisabilities and the far atoms' potentials.", "lab_check_and_known_error": "This kind missed its lab check for levels, sites and ionisation energies, and passed it for the type of doping. The levels were measured by tunnelling in Mo and W dichalcogenides on substrates, while these sheets are free, and are themselves uncertain by 0.1 to 0.35 eV. With spin–orbit shifts added, HSE06's one-electron levels missed 21 measured depths by 0.30 eV on average (14% of the gap, against a mark of 10%), mostly by being shallower, and ordered 87% of clearly different pairs rightly. Its charge transition levels missed 12 by 0.29 eV (15%), the screened hybrid's by 0.27 (14%), and both ordered only 55% rightly. HSE06 had the measured type of doping in 24 of 26 cases, and the site, shape or spin in 10 of 14, some of them measured on thicker crystals, and two hosts' ionisation energies missed by 3% on average. Before doubtful measurements were set aside those were 25 of 29, 10 of 15 and, for three hosts, 6%. No formation energy was checked against a measurement. In r²SCAN+rVV10, and mostly in Mo and W dichalcogenides, a cell about twice as large moved formation energies and levels by 0.02 eV on average (under 1% of the mean energy or gap), though a shallow carrier's can move by 0.2. In that functional VASP repeated 49 formation energies to 0.02 eV on average (0.7% of their mean size), and 99 levels to under 0.01 eV (0.3% of the gap). In 59 cases from across this kind, a search with three times the starts found an HSE06 state that was over 0.1 eV lower (4% of a typical gap) at 10 of 195 charges, by up to 0.85 eV, though at none in a Mo or W dichalcogenide.", "definitions": "A defect counts as named while its guests stay near their sites and no other atom leaves its own by most of a bond. Other defects of the same atoms, such as swaps, weren't searched in full. Charge transition levels are thermodynamic, between the lowest shapes and spins found at each charge, and include the weakly screened energy of charging a sheet in vacuum. Of the band gaps, only the screened hybrid's and G₀W₀'s have that energy too, so a level just beyond another method's edge (a negative depth) can be inside a free sheet's gap. The screened hybrid's depths can be a few tenths of an eV too large, as its gap is mostly wider than G₀W₀'s and lacks spin–orbit coupling. A substrate or a dielectric would narrow the gap, and make donors and acceptors shallower. A carrier spreads over the cell if its mean weight on the outer half of the atoms is over 60% of that on all. A charge that is only such a carrier isn't counted, and a method that doesn't hold a charge has no value for its levels. A defect that is positive at mid-gap acts as a donor, and one that is negative as an acceptor, while a neutral one may still be a deep trap. There two charges are given where a level lies within 0.1 eV, and a neutral defect's spread carrier counts as given up. The screening length is 2π times the in-plane polarisability. One-electron levels are Kohn–Sham eigenvalues above that method's valence band, aligned by the far atoms with no charge correction. They're among the ten bands on either side of the last filled one, less those that spread over the cell. Without spin or spin–orbit coupling each holds two electrons. HSE06's solid reservoirs have r²SCAN+rVV10's cells, which are scaled to its own minimum unless they hold layers, chains or molecules. In a limit that is rich in one of the host's elements, the monolayer sets the other's, and no further compound is considered. A method in which the monolayer is unstable against its elements has no such limits. Heights count from the bent sheet, and nearest atoms are in Å from the defect's middle, with z along the normal. Moments are Hirshfeld's. A small v is a vacancy.", "notes": ["At the charge +2, r²SCAN+rVV10 didn't hold a further hole at the defect.", "In HSE06 the charge +1 is stable over less than 0.15 eV, which is within the method's error."], "host_values": {"lattice_constants_Å": {"HSE06": [3.281], "r²SCAN+rVV10": [3.304], "rev-vdW-DF2": [3.304]}, "bonds_in_HSE06_Å": {"Mo–Se": [2.51]}, "band_gap_eV": {"HSE06": 1.98, "screened hybrid": 2.44, "r²SCAN+rVV10": 1.57, "rev-vdW-DF2": 1.49, "r²SCAN+rVV10 with spin–orbit coupling": 1.46, "G₀W₀ from r²SCAN, on HSE06's structure": 2.18}, "valence_band_from_the_vacuum_eV": {"HSE06": -5.72, "screened hybrid": -5.99, "r²SCAN+rVV10": -5.58, "rev-vdW-DF2": -5.53, "r²SCAN+rVV10 with spin–orbit coupling": -5.48}, "static_screening_length_in_r²SCAN+rVV10_Å": 49.5, "carriers_trapped_by_the_perfect_sheet": {"about": "In the same cells and methods, the sheet with no defect was searched for a pair of holes or of electrons that traps itself, from joined atoms and broken bonds, and in HSE06 for a single carrier, from a few distortions. A positive depth means that they are lower trapped than in the band, and a negative one that the state is metastable. No barrier to trapping was calculated, and none of this was checked against a measurement.", "states": [{"carriers": "an electron", "structure_in_HSE06": "No bond is made or broken. The largest moment is 0.53 μB, on Mo.", "transition": "(0/-1)", "below_the_conduction_band_eV": {"HSE06": -0.29, "screened hybrid": -0.07}}]}, "formation_energy_eV_per_formula_unit": {"HSE06": -2.31, "r²SCAN+rVV10": -2.05, "rev-vdW-DF2": -1.85}}, "formation_energy_when_neutral_eV": {"from bcc Nb, graphite, bcc Mo and solid Se (P3_121)": {"HSE06": 2.89, "r²SCAN+rVV10": 2.77, "rev-vdW-DF2": 2.74}, "on the two limits": "They are lower bounds, since a guest's own compounds with the host's elements may form first, which can raise them by several eV.", "Mo-rich, with Nb from bcc Nb and C from graphite": {"HSE06": 1.73, "r²SCAN+rVV10": 1.75, "rev-vdW-DF2": 1.82}, "Se-rich, with Nb from bcc Nb and C from graphite": {"HSE06": 0.58, "r²SCAN+rVV10": 0.73, "rev-vdW-DF2": 0.89}}, "energy_to_part_it_into_its_two_neutral_defects_eV": {"HSE06": 0.09, "r²SCAN+rVV10": 0.04, "rev-vdW-DF2": 0.0}, "charge_with_the_Fermi_level_at_mid_gap": {"HSE06": "-1", "screened hybrid": "-1", "r²SCAN+rVV10": "-1", "rev-vdW-DF2": "-1"}, "charges_stable_within_the_gap": {"HSE06": [1, 0, -1], "screened hybrid": [1, 0, -1]}, "charge_transition_levels": [{"transition": "(+1/0)", "from_the_vacuum_eV": {"HSE06": -5.7, "screened hybrid": -5.72, "r²SCAN+rVV10": -5.71, "rev-vdW-DF2": -5.7, "r²SCAN+rVV10 with spin–orbit coupling": -5.7}, "above_the_valence_band_eV": {"HSE06": 0.03, "screened hybrid": 0.27, "r²SCAN+rVV10": -0.13, "rev-vdW-DF2": -0.17, "r²SCAN+rVV10 with spin–orbit coupling": -0.22}, "below_the_conduction_band_eV": {"HSE06": 1.95, "screened hybrid": 2.17, "r²SCAN+rVV10": 1.7, "rev-vdW-DF2": 1.66, "r²SCAN+rVV10 with spin–orbit coupling": 1.68}}, {"transition": "(0/-1)", "from_the_vacuum_eV": {"HSE06": -4.94, "screened hybrid": -4.97, "r²SCAN+rVV10": -4.97, "rev-vdW-DF2": -5.0, "r²SCAN+rVV10 with spin–orbit coupling": -4.96}, "above_the_valence_band_eV": {"HSE06": 0.78, "screened hybrid": 1.02, "r²SCAN+rVV10": 0.61, "rev-vdW-DF2": 0.53, "r²SCAN+rVV10 with spin–orbit coupling": 0.52}, "below_the_conduction_band_eV": {"HSE06": 1.2, "screened hybrid": 1.42, "r²SCAN+rVV10": 0.96, "rev-vdW-DF2": 0.96, "r²SCAN+rVV10 with spin–orbit coupling": 0.94}}, {"transition": "(-1/-2)", "from_the_vacuum_eV": {"HSE06": -3.47, "screened hybrid": -3.55, "r²SCAN+rVV10": -3.54, "rev-vdW-DF2": -3.52, "r²SCAN+rVV10 with spin–orbit coupling": -3.54}, "above_the_valence_band_eV": {"HSE06": 2.25, "screened hybrid": 2.44, "r²SCAN+rVV10": 2.04, "rev-vdW-DF2": 2.01, "r²SCAN+rVV10 with spin–orbit coupling": 1.94}, "below_the_conduction_band_eV": {"HSE06": -0.28, "screened hybrid": 0.0, "r²SCAN+rVV10": -0.47, "rev-vdW-DF2": -0.52, "r²SCAN+rVV10 with spin–orbit coupling": -0.48}, "notes_on_the_results": {"caution": ["In HSE06 and the screened hybrid the perfect sheet's own level for trapped electrons is deeper than this one or within 0.2 eV of it, so in this step the defect holds them little better, if at all."]}}], "agreement_of_the_methods": "HSE06, r²SCAN+rVV10 and rev-vdW-DF2 agree on the sign of the formation energy from the elements, and span 0.15 eV, or 5% of the largest. HSE06, screened hybrid, r²SCAN+rVV10 and rev-vdW-DF2 agree on its charge at mid-gap. From the vacuum, the 4 functionals' (+1/0) levels span 0.02 eV, or 1% of HSE06's gap. From the vacuum, the 4 functionals' (0/-1) levels span 0.06 eV, or 3% of HSE06's gap. From the vacuum, the 4 functionals' (-1/-2) levels span 0.08 eV, or 4% of HSE06's gap.", "states": [{"charge": 1, "method": "HSE06", "net_spin_μB": 0, "structure": "One Nb lies on a site of Mo, with 1 C at 2.21 Å, 5 Se at 2.54 (×3), 2.55 and 2.59 Å and 6 Mo at 3.27 (×2), 3.31, 3.33 and 3.37 (×2) Å. One C lies 1.21 Å inwards and 0.25 Å sideways from a site of Se, with 2 Mo at 1.96 Å, 1 Se at 2.17 Å and 1 Nb at 2.21 Å. The two sites are 2.52 Å apart. The Nb and the C are 2.21 Å apart.", "Bader_charges_e": ["Nb +1.60", "C -1.03"], "one_electron_levels_in_the_gap_eV": {"HSE06": ["0.65: empty, 50% on Mo, 26% on Se, 15% on Nb, 9% on C", "1.59: empty, 71% on Mo, 24% on Se"], "r²SCAN+rVV10 with spin–orbit coupling": ["0.22 (×2): empty", "1.17 (×2): empty", "1.40 (×2): empty"]}, "charge_correction_eV": 0.73, "nearest_atoms": ["Nb 0.00 -1.36 -0.08", "C 0.00 0.80 0.37", "Mo 1.76 1.51 -0.14", "Mo -1.76 1.50 -0.13", "Se 0.00 0.58 -1.79", "Se 1.67 -2.24 1.61", "Se -1.67 -2.24 1.61", "Se -1.69 -2.33 -1.73", "Se 1.69 -2.33 -1.72", "Se -1.63 3.34 1.59", "Se 1.64 3.34 1.59", "Mo -1.66 -4.17 -0.01", "Mo 1.66 -4.17 -0.01", "Se 3.29 0.56 1.60", "Se -3.29 0.56 1.60", "Mo -3.32 -1.30 -0.06", "Mo 3.32 -1.30 -0.06", "Mo 0.00 4.32 -0.05", "Se -1.68 3.43 -1.73", "Se 1.68 3.43 -1.73"], "next_states_found": [{"higher_by_eV": {"HSE06": 0.18}, "net_spin_μB": 2, "structure": "One Nb lies 0.07 Å along the normal and 0.06 Å sideways from a site of Mo, with 1 C at 2.11 Å, 5 Se at 2.54 (×4) and 2.61 Å and 6 Mo at 3.25 (×2), 3.33 (×2) and 3.43 (×2) Å. One C lies 1.15 Å inwards and 0.07 Å sideways from a site of Se, with 2 Mo at 2.01 Å, 1 Nb at 2.11 Å and 1 Se at 2.23 Å. The two sites are 2.52 Å apart. The Nb and the C are 2.10 Å apart."}]}, {"charge": 0, "method": "HSE06", "net_spin_μB": 1, "structure": "One Nb lies 0.06 Å along the normal from a site of Mo, with 1 C at 2.14 Å, 5 Se at 2.55 (×4) and 2.59 Å and 6 Mo at 3.27 (×2), 3.30, 3.33 (×2) and 3.36 Å. One C lies 1.09 Å inwards and 0.13 Å sideways from a site of Se, with 2 Mo at 1.98 Å, 1 Nb at 2.14 Å and 1 Se at 2.31 Å. The two sites are 2.52 Å apart. The Nb and the C are 2.15 Å apart.", "largest_moments_μB": ["Nb 0.25", "Mo 0.17", "Mo 0.13", "Mo 0.12", "C 0.07", "Mo 0.07"], "Bader_charges_e": ["Nb +1.60", "C -1.00"], "one_electron_levels_in_the_gap_eV": {"HSE06": ["0.08: up, filled, 59% on Mo, 25% on Se, 10% on Nb, 6% on C", "1.85: up, empty, 40% on Mo, 40% on Se, 18% on C", "0.73: down, empty, 52% on Mo, 25% on Se, 14% on Nb, 9% on C", "1.91: down, empty, 51% on Mo, 34% on Se, 13% on C"], "r²SCAN+rVV10 with spin–orbit coupling": ["0.31: empty", "1.20: empty", "1.23: empty"]}, "nearest_atoms": ["Nb -0.01 -1.03 -0.12", "C 0.01 1.03 0.48", "Mo 1.69 1.87 -0.14", "Mo -1.69 1.86 -0.14", "Se 0.00 0.93 -1.82", "Se 1.66 -1.91 1.60", "Se -1.66 -1.91 1.60", "Se -1.70 -2.00 -1.75", "Se 1.70 -2.00 -1.74", "Se -1.62 3.69 1.58", "Se 1.62 3.69 1.58", "Se 3.24 0.90 1.58", "Se -3.24 0.90 1.58", "Mo -1.66 -3.85 -0.03", "Mo 1.66 -3.85 -0.03", "Mo -3.31 -0.98 -0.07", "Mo 3.32 -0.99 -0.06", "Mo 0.00 4.69 -0.06"]}, {"charge": -1, "method": "HSE06", "net_spin_μB": 0, "structure": "One Nb lies 0.06 Å along the normal from a site of Mo, with 1 C at 2.07 Å, 5 Se at 2.55 (×4) and 2.61 Å and 6 Mo at 3.29 (×4) and 3.31 (×2) Å. One C lies 0.96 Å inwards and 0.05 Å sideways from a site of Se, with 2 Mo at 2.01 Å and 1 Nb at 2.07 Å. The two sites are 2.51 Å apart. The Nb and the C are 2.08 Å apart.", "Bader_charges_e": ["Nb +1.59", "C -1.00"], "one_electron_levels_in_the_gap_eV": {"HSE06": ["0.16: filled, 66% on Mo, 26% on Se, 6% on Nb", "0.20: filled, 56% on Mo, 25% on Se, 12% on Nb, 7% on C", "1.71: empty, 41% on Se, 34% on Mo, 23% on C"], "r²SCAN+rVV10 with spin–orbit coupling": ["0.06 (×2): filled", "0.15 (×2): filled", "1.14 (×2): empty"]}, "charge_correction_eV": 0.72, "nearest_atoms": ["Nb 0.00 -0.97 -0.13", "C 0.00 0.97 0.61", "Mo -1.62 1.89 -0.14", "Mo 1.62 1.89 -0.14", "Se 1.64 -1.89 1.60", "Se -1.64 -1.89 1.60", "Se 0.00 0.97 -1.88", "Se 1.70 -1.98 -1.75", "Se -1.70 -1.98 -1.75", "Se 3.20 0.92 1.56", "Se -3.20 0.92 1.56", "Se -1.60 3.72 1.57", "Se 1.60 3.72 1.57", "Mo 1.66 -3.82 -0.03", "Mo -1.66 -3.82 -0.03", "Mo 3.30 -0.98 -0.06", "Mo -3.30 -0.98 -0.06", "Mo 0.00 4.73 -0.07"]}, {"charge": -2, "method": "HSE06", "net_spin_μB": 1, "structure": "One Nb lies 0.06 Å along the normal and 0.09 Å sideways from a site of Mo, with 1 C at 2.09 Å, 5 Se at 2.58 (×4) and 2.61 Å and 6 Mo at 3.15 (×2), 3.30 (×2) and 3.37 (×2) Å. One C lies 0.76 Å inwards and 0.06 Å sideways from a site of Se, with 2 Mo at 2.01 Å and 1 Nb at 2.09 Å. The two sites are 2.51 Å apart. The Nb and the C are 2.08 Å apart.", "largest_moments_μB": ["C 0.38", "Mo 0.10", "Mo 0.10", "Se 0.09", "Mo -0.08", "Mo -0.08", "Mo 0.06"], "Bader_charges_e": ["Nb +1.59", "C -1.06"], "one_electron_levels_in_the_gap_eV": {"HSE06": ["0.07: up, filled, 60% on Mo, 28% on Se, 8% on Nb", "0.24 (×2): up, filled, 62% on Mo, 26% on Se, 8% on Nb, 5% on C", "0.98: up, filled, 38% on Mo, 36% on Se, 21% on C, 5% on Nb", "0.13: down, filled, 59% on Mo, 28% on Se, 10% on Nb", "0.23: down, filled, 67% on Mo, 25% on Se, 6% on Nb", "0.31: down, filled, 54% on Mo, 24% on Se, 13% on Nb, 8% on C", "1.88: down, empty, 41% on Mo, 39% on Se, 18% on C"], "r²SCAN+rVV10 with spin–orbit coupling": ["0.03: filled", "0.06: filled", "0.14 (×2): filled", "0.24: filled", "0.28: filled", "0.87: filled", "1.39: empty"]}, "charge_correction_eV": 2.93, "nearest_atoms": ["Nb 0.00 -0.93 -0.13", "C 0.00 0.93 0.80", "Mo -1.55 1.81 -0.13", "Mo 1.55 1.81 -0.13", "Se 1.63 -1.93 1.60", "Se -1.63 -1.93 1.61", "Se 1.69 -2.01 -1.74", "Se -1.69 -2.01 -1.74", "Se 0.00 0.92 -1.96", "Se 3.18 0.88 1.56", "Se -3.18 0.88 1.57", "Se -1.60 3.66 1.58", "Se 1.60 3.67 1.58", "Mo 1.65 -3.87 -0.03", "Mo 3.30 -1.03 -0.06", "Mo -1.65 -3.87 -0.03", "Mo -3.29 -1.03 -0.06", "Mo 0.00 4.68 -0.06"]}], "run_times": ["r²SCAN+rVV10 single point in our DFT code (48 atoms): 16 s on 4 vCPUs (AMD EPYC).", "r²SCAN+rVV10 rough relaxations of the search, up to eight in turn, in our DFT code, 17 runs (48 atoms): 77 to 1,817 s each on 4 vCPUs (AMD EPYC 9755).", "relaxations with a learned potential, and not DFT (48 atoms): 5 s on one shared H100.", "r²SCAN+rVV10 single point in our DFT code, 6 runs (108 atoms): 37 to 169 s each on 16 vCPUs (AMD EPYC, AMD EPYC 9755).", "r²SCAN+rVV10 relaxation in our DFT code, 7 runs (108 atoms): 125 to 448 s each on 16 vCPUs (AMD EPYC 9755, Intel Xeon 6975P-C, Intel Xeon Platinum 8488C).", "HSE06 single point in our DFT code (108 atoms): 18 s on one H200.", "HSE06 relaxation in our DFT code, 12 runs (108 atoms): 15 to 32 s each on one H100.", "HSE06 search for a lower electronic state in our DFT code, 4 runs (108 atoms): 44 to 54 s each on one H100.", "r²SCAN+rVV10 search for a lower electronic state in our DFT code, 4 runs (108 atoms): 442 to 866 s each on 16 vCPUs (AMD EPYC 9755, Intel Xeon 6975P-C, Intel Xeon Platinum 8488C).", "screened hybrid single point in our DFT code (108 atoms): 23 s on one H200.", "screened hybrid single point with a search for a lower electronic state in our DFT code, 4 runs (108 atoms): 46 to 117 s each on one H100.", "rev-vdW-DF2 single point in our DFT code (108 atoms): 30 s on 16 vCPUs (AMD EPYC).", "rev-vdW-DF2 relaxation with a search for a lower electronic state in our DFT code, 4 runs (108 atoms): 102 to 375 s each on 16 vCPUs (AMD EPYC 9755, Intel Xeon 6975P-C).", "r²SCAN+rVV10 spin–orbit single point in our DFT code (108 atoms): 14 s on one H200.", "r²SCAN+rVV10 spin–orbit single point with a search for a lower electronic state in our DFT code, 4 runs (108 atoms): 26 to 48 s each on one H100."]}